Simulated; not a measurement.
{"formula": "K2Hg2(SO3)Cl4", "space_group": "P2_1/m", "property": "band gap", "method": {"name": "HSE06, without phonons or spin–orbit coupling, but for the values that name the coupling", "program": "dft", "known_error": "In our tests on 150 semiconductors to which it gave 1 to 4 eV, HSE06 missed the measured gap by 0.3 eV on average, and was up to about 1 eV too narrow in ionic ones."}, "notes": ["The change that spin–orbit coupling makes to the gap is from HSE06 made self-consistent with it.", "Coordinates of k are in the reciprocal axes of the conventional cell."], "structure": {"cell": {"a": 9.612, "b": 5.997, "c": 10.253, "beta": 110.57}, "sites": [["K", "2e", 0.1014, 0.25, 0.1776], ["K", "2e", 0.628, 0.25, 0.9444], ["Hg", "2e", 0.0857, 0.25, 0.6336], ["Hg", "2e", 0.613, 0.25, 0.4723], ["O", "2e", 0.3521, 0.25, 0.9184], ["O", "4f", 0.1384, 0.0471, 0.9331], ["S", "2e", 0.1905, 0.25, 0.8823], ["Cl", "2e", 0.3382, 0.25, 0.5325], ["Cl", "2e", 0.4793, 0.25, 0.2311], ["Cl", "2e", 0.7769, 0.25, 0.7085], ["Cl", "2e", 0.9185, 0.25, 0.391]], "relaxed_in": "r²SCAN", "starting_structure": "a calculated one from the Materials Project"}, "values": {"band_gap_eV": 3.49, "gap_type": "indirect", "valence_top_at": "zone-boundary point k = (0.5, 0.5, −0.5)", "conduction_bottom_at": "zone-boundary point k = (0, 0, 0.5)", "least_direct_gap_eV": 3.92, "least_direct_gap_at": "zone-boundary point k = (0, 0, 0.5)", "band_gap_with_spin_orbit_eV": 3.49, "least_direct_gap_with_spin_orbit_eV": 3.93}, "ground_state": {"method": "r²SCAN", "program": "dft", "energy_above_hull_meV_per_atom": 36, "band_gap_eV": 2.7, "band_gap_with_spin_orbit_eV": 2.7, "magnetic_order": "none"}, "run_times": {"this_property": ["HSE06 single point with band energies (24 atoms, 16 k-points, bands at 1 k-point): 41 s on 32 vCPUs (AMD EPYC).", "HSE06 single point with band energies (24 atoms, 9 k-points, bands at 2 k-points): 24 s on 16 vCPUs (AMD EPYC).", "HSE06+SOC single point with band energies (24 atoms, 9 k-points, bands at 2 k-points): 2.6 min on 32 vCPUs (AMD EPYC).", "Together these used 1.8 vCPU-hours."]}}